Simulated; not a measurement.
{"formula": "LiBaF3", "space_group": "Pm-3m", "property": "relaxed structure and ground state", "method": {"name": "PBE+D3", "program": "dft", "in_general": "The crystal is relaxed with density functional theory in a plane-wave PAW code, using PBE+D3, with spin. That is PBE, a GGA functional, with the D3(BJ) correction for dispersion forces. DFT starts from a learned potential's guess (PET-MAD or PET-OMat) where that lies near the starting structure, and from the starting structure too where the guess goes far. A few collinear magnetic orders are tried wherever a moment survives, and the relaxation keeps the starting symmetry unless such an order lowers it. All this is at 0 K, for perfectly ordered crystals, without zero-point energy, spin–orbit coupling or a Hubbard U."}, "structure": {"cell": {"a": 3.997}, "sites": [["Li", "1a", 0, 0, 0], ["Ba", "1b", 0.5, 0.5, 0.5], ["F", "3d", 0.5, 0, 0]], "relaxed_in": "PBE+D3", "starting_structure": "a calculated one from the Materials Project", "before_relaxation": {"space_group": "Pm-3m", "cell": {"a": 3.989}, "sites": [["Li", "1a", 0, 0, 0], ["Ba", "1b", 0.5, 0.5, 0.5], ["F", "3d", 0.5, 0, 0]]}}, "values": {"volume_Å3_per_atom": 12.77, "density_g_per_cm3": 5.23, "formation_energy_eV_per_atom": -3.576, "band_gap_eV": 6.72, "least_direct_gap_eV": 6.72, "magnetic_order": "none"}, "notes_on_the_results": {"notes": ["Relaxed LiBaF₃: space group Pm-3m, 5 atoms in the primitive cell, 12.77 Å³ per atom, 5.23 g/cm³", "Neighbours: Li has 6 F at 2.00 Å [LiF₆ octahedron]. Ba has 12 F at 2.83 Å [BaF₁₂ cuboctahedron]. F has 2 Li at 2.00 Å (180° apart) and 4 Ba at 2.83 Å. The shortest Li–Ba distance is 3.46 Å, Li–Li 4.00 Å and Ba–Ba 4.00 Å.", "Formation energy: −3.576 eV per atom, from bcc Li (space group Im-3m), bcc Ba (space group Im-3m) and F₂ molecules.", "Magnetism: no moments survive from a start with parallel spins.", "Band gap (PBE+D3): 6.72 eV, direct, at Γ."]}, "run_times": {"this_calculation": ["PBE+D3 single point, 2 runs (5 atoms): 2 s (128 k-points, spin-polarised) and 3 s (686 k-points) on 4 vCPUs (AMD EPYC).", "PBE+D3 relaxation (5 atoms, 128 k-points, 4 steps): 3 s on 4 vCPUs (AMD EPYC).", "PBE+D3 single point with band energies, 2 runs (5 atoms, 128 k-points): 2 s (bands at 2 k-points) and 3 s (bands at 44 k-points) on 4 vCPUs (AMD EPYC).", "s-dftd3, D3 dispersion energies at several volumes (5 atoms): 1 s on 4 vCPUs (Intel Xeon).", "Together these used 56 vCPU-seconds."]}}